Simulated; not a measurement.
{"formula": "Ba2NiRh", "space_group": "R3m", "property": "plasma frequency and Fermi velocity", "method": {"name": "r²SCAN+rVV10", "program": "The DFT code and BoltzTraP2 26.3.1", "known_error": "In our tests on 28 metals, its plasma frequencies missed the measured ones by 13% in the median and were mostly too high, most of all in the magnets Fe and FeSn, at 1.7 and 2.6 times the measured."}, "notes": ["BoltzTraP2 interpolated the bands from 169 irreducible k-points. The sums over the Fermi surface are at 300 K, without spin–orbit coupling. The plasma frequency is Drude's, unscreened. All electrons are taken to have one mean free path λ, which isn't calculated. Correlations that make electrons heavier are left out.", "These are the figures of the magnetic order that is given, and can change much with that order."], "caution": "The crystal's structure or ground state is in some doubt; see the notes after the results.", "values": {"plasma_frequency_eV": 2.22, "rms_fermi_velocity_1e5_m_per_s": 4.42, "resistivity_times_mean_free_path_1e-16_ohm_m2": 46.2, "lowest_plasma_frequency_eV": 1.53, "highest_plasma_frequency_eV": 2.5, "resistivity_times_mean_free_path_along_best_axis_1e-16_ohm_m2": 35.9, "resistivity_times_mean_free_path_along_worst_axis_1e-16_ohm_m2": 110, "spin_polarisation_of_current_percent": 46}, "structure": {"cell": {"a": 4.261, "c": 25.181}, "sites": [["Ba", "3a", 0, 0, 0], ["Ba", "3a", 0, 0, 0.1621], ["Ni", "3a", 0, 0, 0.4142], ["Rh", "3a", 0, 0, 0.7478]], "relaxed_in": "r²SCAN+rVV10", "starting_structure": "a calculated one from the Open Quantum Materials Database"}, "ground_state": {"method": "r²SCAN+rVV10", "program": "dft", "energy_above_hull_meV_per_atom": 0, "magnetic_order": "ferromagnetic", "kind_of_order_is_decided_in_this_method": false}, "notes_on_the_results": {"notes": ["The plasma frequency is 2.50 eV in the ab plane and 1.53 along c, with a root mean square of 2.22.", "The resistivity times λ is 35.9 × 10⁻¹⁶ Ω m² in the ab plane and 110 along c, with a harmonic mean of 46.2.", "The mean plasma frequency is 1.90 eV for the majority spin and 1.16 eV for the minority spin, which add in squares. In these sums the two spins have 0.23 and 0.09 states per eV and atom, with root-mean-square velocities of 4.43 and 4.40 × 10⁵ m/s. With one relaxation time, the current's spin polarisation is 46%, in favour of the majority spin.", "The remaining notes are on the crystal's structure and ground state.", "The magnetic order is undecided, since a rougher run with opposed spins, which are slight within the atomic spheres, ended near or below parallel spins and wasn't followed up. DFT often gives a metal weak moments that the real one lacks, so this one's may not be real."]}, "run_times": {"this_property": ["r²SCAN+rVV10 single point with band energies, 3 runs (4 atoms, 2,048 k-points, spin-polarised): from 24 s (bands at 320 k-points) to 41 s (bands at 66 k-points) on 16 vCPUs (AMD EPYC), summing to 1.7 min.", "BoltzTraP2, band interpolation and Boltzmann transport, 2 runs (4 atoms, 8 bands): 6 s (66 irreducible k-points) and 7 s (169 irreducible k-points) on 4 vCPUs (AMD EPYC).", "Together these used 28 vCPU-minutes."]}}